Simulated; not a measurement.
{"formula": "Zr6RhPd", "space_group": "R-3", "property": "orbital make-up of the electronic states", "method": {"name": "r²SCAN, with Löwdin's projections of the states", "program": "our DFT code", "known_error": "In our tests on 61 crystals, our DFT code and VASP agreed within 0.05 eV on a centre and 1 point on a share nine times in ten, but another choice of orbitals often changes a share by 10 to 60% of itself, and typically moves a centre by 0.1 eV, or by 0.3 for an early metal's d and 0.7 for a metal's p."}, "notes": ["Our DFT code projects the states on free atoms' orbitals, made orthogonal by Löwdin's method, and our own script averages over energy, so counts and shares are approximate.", "A shell's centre is the mean energy of the middle 80% of its filled states, over all its element's atoms, and its marks are the means around their 10% and 90% points. Its count includes its share of the bonds, so a formally empty shell has one too.", "Energies are from the Fermi level, and states are counted down to −12 eV, or −17 for Zr 4d. A shell may have gaps between its marks, so its centre is a mean and needn't be a level. Weight in a distant band can pull a mark far out, and the centre too.", "Densities of states are of both spins, and are converged to about 5%, except beside narrow peaks and in dips. Those at the Fermi level are averaged over about 0.1 eV, so beside a steep edge they take in its tail.", "The rest of the states lies in shells that aren't named, such as most elements' outer s, or in no orbital, as between the atoms. Most metals' empty p shells aren't projected on, so their neighbours' counts and shares take in part of that weight."], "structure": {"cell": {"a": 7.935, "c": 8.949}, "sites": [["Zr", "18f", 0.0078, 0.2409, 0.2393], ["Rh", "3a", 0, 0, 0], ["Pd", "3b", 0, 0, 0.5]], "relaxed_in": "r²SCAN", "starting_structure": "a calculated one from the Alexandria database"}, "values": {"filled_shells": {"Zr 4d": {"electrons_per_atom": 3.1, "centre_eV": -1.52, "lower_mark_eV": -3.6, "upper_mark_eV": -0.3}, "Rh 4d": {"electrons_per_atom": 8.2, "centre_eV": -2.79, "lower_mark_eV": -3.5, "upper_mark_eV": -1.4}, "Pd 4d": {"electrons_per_atom": 9.1, "centre_eV": -3.44, "lower_mark_eV": -3.9, "upper_mark_eV": -2.3}}, "states_at_the_fermi_level_per_eV_per_atom": 0.99, "mean_states_per_eV_per_atom_in_ranges_from_the_fermi_level": {"−1.5 to 0 eV": 1.19, "−0.3 to 0 eV": 1.04, "0 to 0.3 eV": 1.02, "0 to 1.5 eV": 0.99}, "shares_at_the_fermi_level_percent": {"Zr 4d": 77, "Rh 4d": 6, "Pd 4d": 3, "the rest": 15}, "states_at_the_fermi_level_per_eV_per_atom_of_its_element": {"Zr 4d": 1.02, "Rh 4d": 0.44, "Pd 4d": 0.21}}, "ground_state": {"method": "r²SCAN", "program": "our DFT code", "energy_above_hull_meV_per_atom": 95, "magnetic_order": "none"}, "notes_on_the_results": {"notes": ["Within 1.5 eV of the Fermi level the density of states, per eV and atom and averaged over about 0.1 eV, is highest (1.49) at −0.60 eV. It stays above half of that from −1.38 to +0.42 eV. Within 1.5 eV of the Fermi level it is lowest (0.58) at the lower end of that range.", "The remaining notes are on the crystal's structure and ground state.", "The crystal's relaxation began in space group P-1 with 8 atoms in the primitive cell, and ended within 0.03 Å of the higher symmetry of space group R-3."]}, "run_times": {"this_property": ["Our DFT code, r²SCAN single point with density of states (8 atoms, 7×7×7 k-mesh, 12×12×12 k-mesh for the density of states): 41 s on 16 vCPUs (AMD EPYC)."]}}